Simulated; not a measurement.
{"material": "amorphous SiO₂/largely crystalline HfO₂ with an oxide layer of C, at 3.6×10¹⁴ cations/cm²", "family": "thinner and thicker dipole layers between amorphous silica and largely crystalline hafnia", "design": {"dopant": "C", "codopant": null, "share": 50, "cations": 4}, "added_cations_1e14_per_cm2": {"C": 3.63}, "method": "Learned potentials made this structure. NEP89 quenched the two films, and PET-MAD relaxed them, and then, with every mass set to 25 u, melted the middle of the stack at 5000 K, held it at 3200 K for 4.5 ps, cooled it to 1400 K in 9 ps and then to 100 K, and relaxed it. r²SCAN at 500 eV (PAW, Γ point, dipole correction) then relaxed it for up to 12 steps, towards 0.12 eV/Å. Atoms tagged 0 stayed where the potentials put them, and those tagged 2 moved as one body. The undoped stacks' and crystalline oxides' values were calculated beforehand in the DFT code, with the same PAW files. A threshold shift is the vacuum step of a blank, which is the same stack with a layer of HfO₂, less this stack's. In trials with C alone, at eight cations a cell, no chain of bonds joined the silica to the hafnia in 12 of 16 cells. The shift of such a cell is that of two separate faces with the oxide between them, and not of a bonded gate stack. About half of the carbon was free CO₂. The blank's layer has as many cations as this one. What HSE06 adds to the blank is taken from a blank with eight. No cell was tested for whether bonds still join the silica to the hafnia.", "check_against_measurements": "At this dose the method failed its check. With La, Al and Y, mean shifts from the blank were 0.165 V off, where predicting no shift gives 0.166, though the three came out in the measured order. From the stack with no layer, which wasn't the check's zero, they were 0.05 V off. The measured values were interpolated or scaled from other doses, and the other elements and quantities are unchecked at this one. No measured shift was compared for C.", "limits": "There is no silicon channel, gate metal or fixed charge, and the layer was put at the interface by hand. The potentials have no explicit long-range electrostatics. PET-MAD's energies favour large dipoles more than r²SCAN's do, so it probably exaggerates differences between layers. The slab's free faces can set its gap. The melt's height is fixed by an assumed volume for each oxide, which the added thickness mostly repeats.", "note": "This is one small glass. Its step scatters from glass to glass by 0.6 to 1.2 V, depending on the layer, so only the mean of many is a prediction. A state's shares are as the DFT code divides it among the atoms, and another division would give other shares.", "zero_of_the_shifts": "The blank only adds HfO₂ to HfO₂, which should shift nothing, yet its vacuum step lies 0.21 ± 0.05 V from that of the stack with no layer, for an unknown cause. So the zero of these shifts is unsure by about that much, and those from the blank were mostly more negative than the measured ones.", "r2SCAN": {"vacuum_step_hafnia_less_silica_eV": -2.272, "slab_gap_eV": 3.267, "highest_filled_state_shares": {"O": 0.96, "Si": 0.0, "Hf": 0.01, "C": 0.03}, "lowest_empty_state_shares": {"O": 0.4, "Si": 0.0, "Hf": 0.6, "C": 0.0}, "threshold_shift_V": 0.485, "largest_force_left_eV_per_angstrom": 0.05, "dopants": {"C": {"effective_coordination_number": 2.37, "oxygen_bond_angstrom": 1.216, "share_of_its_oxygens_on_Si": 0.1, "share_of_its_oxygens_on_Hf": 0.4}}, "Si_O_Si_bridges": 46, "oxygens_on_one_Si": 4, "O_O_bonds": 0}, "structure_from_the_learned_potentials": {"cell_angstrom": [10.5, 10.5, 28.0], "elements": "O O O O O Si Si O Si Si Si Si O O O O O O Si O O O Si O Si Si O Si Si O O O O O O Si O O O O Si O O O O Si Si Si O O O Si Si Si O O O O O O O Si O O O Si O O Si Si O O Hf O O O Hf Hf O O O O Hf O O Hf O O Hf O Hf O O O Hf O O O O O Hf Hf O O O O O O O Hf O O O O O O O Hf Hf Hf Hf O O O O O Hf O O Hf Hf O O Hf Hf O O Hf Hf O Hf Hf O O O O C O O C C O C O O O", "tags": "000111011101001011000011101100111010001100010100101011000010011110001111122112112121112111222211122221122222211211121122211122222212112112111221111111111111", "positions_angstrom": [[0.65, 7.372, 8.472], [7.923, 1.244, 8.7], [8.606, 9.774, 5.687], [1.889, 4.153, 13.548], [1.303, 1.026, 11.395], [7.719, 6.938, 9.893], [7.054, 9.508, 6.13], [6.365, 7.463, 10.618], [8.551, 2.675, 9.03], [5.304, 6.578, 11.483], [3.577, 5.791, 7.062], [2.481, 0.605, 12.451], [9.646, 9.429, 7.995], [1.666, 3.479, 5.135], [8.879, 8.028, 9.908], [0.365, 2.667, 7.233], [9.719, 8.803, 12.772], [4.646, 7.502, 12.657], [6.63, 6.561, 6.865], [2.725, 1.775, 6.757], [2.504, 6.864, 6.463], [7.392, 6.573, 8.31], [1.815, 2.877, 14.569], [9.99, 2.024, 9.682], [6.974, 3.831, 11.575], [6.426, 0.661, 8.438], [5.48, 0.938, 9.752], [8.793, 5.522, 12.502], [10.016, 9.482, 6.427], [9.395, 3.806, 5.363], [10.39, 5.546, 12.607], [6.038, 5.166, 11.844], [8.337, 9.246, 17.004], [0.58, 0.2, 6.244], [5.933, 2.609, 11.76], [1.262, 1.297, 7.247], [8.175, 3.65, 7.676], [7.003, 2.709, 5.436], [7.697, 3.484, 10.144], [4.128, 6.104, 10.509], [0.353, 3.848, 6.087], [1.536, 0.612, 8.675], [5.041, 6.431, 7.154], [3.995, 3.368, 10.071], [3.737, 4.37, 6.316], [3.198, 7.979, 13.316], [5.783, 1.675, 5.746], [3.136, 2.977, 5.751], [8.183, 4.009, 12.65], [4.432, 2.27, 5.018], [2.095, 1.46, 13.78], [7.929, 3.869, 6.089], [3.236, 4.865, 10.005], [0.547, 0.759, 9.998], [6.676, 9.743, 7.703], [6.801, 7.912, 5.96], [5.627, 1.62, 7.38], [6.175, 0.134, 5.304], [3.316, 7.978, 14.956], [0.434, 5.36, 6.703], [0.163, 8.031, 6.01], [10.201, 8.535, 9.185], [0.243, 9.652, 10.216], [8.396, 5.882, 10.943], [3.811, 1.182, 11.728], [0.928, 6.899, 6.916], [2.892, 5.455, 8.494], [7.207, 5.324, 5.978], [4.771, 2.038, 10.765], [1.492, 5.342, 12.513], [1.94, 4.852, 11.003], [2.159, 6.787, 12.882], [10.219, 2.581, 17.25], [1.602, 0.116, 20.969], [10.346, 8.222, 22.979], [6.785, 6.527, 19.2], [6.781, 7.726, 17.466], [3.349, 1.533, 21.452], [6.946, 9.234, 18.986], [10.291, 1.315, 19.308], [6.85, 0.163, 22.924], [3.036, 3.014, 15.637], [10.347, 6.782, 21.455], [4.895, 8.961, 17.516], [6.906, 4.044, 19.144], [8.657, 5.18, 18.784], [5.098, 7.896, 21.165], [10.278, 9.31, 18.884], [1.48, 0.121, 18.844], [6.883, 2.286, 15.314], [5.098, 9.369, 22.554], [8.609, 5.368, 20.969], [3.348, 0.164, 22.925], [8.595, 7.894, 21.167], [3.559, 2.456, 17.418], [3.404, 0.942, 19.234], [8.603, 1.339, 17.342], [6.844, 8.222, 22.982], [5.098, 2.648, 21.162], [6.85, 5.412, 22.924], [5.099, 4.119, 22.552], [1.692, 5.332, 18.9], [1.591, 1.581, 17.477], [10.351, 5.413, 22.929], [3.349, 5.414, 22.927], [3.349, 8.224, 22.98], [8.61, 0.116, 20.969], [1.601, 5.366, 20.97], [10.351, 0.162, 22.927], [0.016, 7.783, 17.604], [8.532, 3.847, 17.232], [8.599, 2.645, 21.167], [0.099, 4.086, 18.577], [8.707, 0.302, 12.175], [7.116, 7.453, 15.401], [1.598, 7.894, 21.168], [3.391, 6.52, 19.311], [3.394, 7.71, 16.896], [3.347, 6.784, 21.454], [6.846, 6.783, 21.455], [1.599, 9.369, 22.554], [8.659, 10.198, 14.992], [5.199, 3.746, 17.342], [8.104, 6.565, 13.591], [5.103, 0.12, 20.969], [10.35, 2.972, 22.976], [8.599, 9.368, 22.554], [6.847, 2.973, 22.978], [1.601, 2.645, 21.165], [1.601, 4.118, 22.554], [8.589, 10.47, 18.818], [3.351, 2.972, 22.978], [5.05, 6.48, 17.222], [5.096, 5.188, 18.791], [6.848, 1.535, 21.453], [10.442, 6.534, 19.352], [5.23, 1.241, 17.318], [8.602, 4.118, 22.554], [5.268, 10.438, 18.833], [3.159, 3.948, 18.754], [6.901, 2.67, 17.642], [10.35, 1.532, 21.452], [5.1, 5.369, 20.968], [1.608, 6.503, 17.21], [0.42, 2.897, 15.425], [5.871, 0.574, 14.127], [6.396, 1.408, 14.709], [7.114, 5.231, 15.136], [2.728, 9.497, 12.8], [7.399, 6.347, 14.768], [9.039, 9.426, 15.825], [8.719, 6.722, 17.498], [9.208, 9.803, 12.497], [6.87, 1.305, 19.297], [2.035, 9.018, 17.734], [10.139, 8.714, 15.821]]}, "structure_after_r2SCAN": {"cell_angstrom": [10.5, 10.5, 28.0], "elements": "O O O O O Si Si O Si Si Si Si O O O O O O Si O O O Si O Si Si O Si Si O O O O O O Si O O O O Si O O O O Si Si Si O O O Si Si Si O O O O O O O Si O O O Si O O Si Si O O Hf O O O Hf Hf O O O O Hf O O Hf O O Hf O Hf O O O Hf O O O O O Hf Hf O O O O O O O Hf O O O O O O O Hf Hf Hf Hf O O O O O Hf O O Hf Hf O O Hf Hf O O Hf Hf O Hf Hf O O O O C O O C C O C O O O", "tags": "000111011101001011000011101100111010001100010100101011000010011110001111122112112121112111222211122221122222211211121122211122222212112112111221111111111111", "positions_angstrom": [[0.65, 7.372, 8.472], [7.923, 1.244, 8.7], [8.606, 9.774, 5.687], [2.236, 4.1, 13.292], [1.289, 1.03, 11.39], [7.813, 6.876, 9.859], [7.054, 9.508, 6.13], [6.496, 7.38, 10.639], [8.543, 2.672, 9.014], [5.402, 6.503, 11.437], [3.577, 5.791, 7.062], [2.51, 0.533, 12.353], [9.646, 9.429, 7.995], [1.666, 3.479, 5.135], [8.926, 8.003, 9.916], [0.365, 2.667, 7.233], [9.889, 8.611, 12.623], [4.706, 7.47, 12.531], [6.63, 6.561, 6.865], [2.725, 1.775, 6.757], [2.504, 6.864, 6.463], [7.392, 6.573, 8.31], [2.174, 2.871, 14.346], [9.981, 2.035, 9.688], [6.98, 3.753, 11.567], [6.426, 0.661, 8.438], [5.51, 0.898, 9.752], [8.941, 5.371, 12.325], [10.016, 9.482, 6.427], [9.395, 3.806, 5.363], [10.52, 5.345, 12.553], [6.124, 5.116, 11.886], [8.599, 9.364, 16.582], [0.58, 0.2, 6.244], [5.917, 2.558, 11.787], [1.262, 1.297, 7.247], [8.175, 3.65, 7.676], [7.003, 2.709, 5.436], [7.618, 3.433, 10.102], [4.274, 5.993, 10.433], [0.353, 3.848, 6.087], [1.536, 0.612, 8.675], [5.041, 6.431, 7.154], [4.047, 3.315, 10.015], [3.737, 4.37, 6.316], [3.266, 7.941, 13.16], [5.783, 1.675, 5.746], [3.136, 2.977, 5.751], [8.267, 3.901, 12.554], [4.432, 2.27, 5.018], [2.261, 1.37, 13.718], [7.929, 3.869, 6.089], [3.313, 4.811, 9.936], [0.54, 0.768, 9.986], [6.676, 9.743, 7.703], [6.801, 7.912, 5.96], [5.627, 1.62, 7.38], [6.175, 0.134, 5.304], [3.503, 7.965, 14.774], [0.434, 5.36, 6.703], [0.163, 8.031, 6.01], [10.222, 8.541, 9.177], [0.267, 9.658, 10.201], [8.56, 5.744, 10.776], [3.816, 1.106, 11.617], [0.928, 6.899, 6.916], [2.892, 5.455, 8.494], [7.207, 5.324, 5.978], [4.797, 1.998, 10.732], [1.622, 5.285, 12.379], [1.98, 4.849, 10.854], [2.213, 6.752, 12.768], [10.679, 2.57, 17.001], [2.088, 0.101, 20.561], [10.832, 8.206, 22.571], [7.27, 6.506, 18.825], [7.221, 7.746, 17.118], [3.835, 1.517, 21.045], [7.398, 9.223, 18.666], [10.767, 1.302, 18.917], [7.337, 0.148, 22.516], [3.484, 3.022, 15.296], [10.833, 6.766, 21.048], [5.33, 8.929, 17.2], [7.37, 4.037, 18.738], [9.108, 5.215, 18.383], [5.584, 7.88, 20.758], [10.703, 9.32, 18.431], [1.941, 0.091, 18.452], [7.286, 2.205, 14.883], [5.585, 9.354, 22.146], [9.096, 5.352, 20.562], [3.835, 0.148, 22.518], [9.082, 7.878, 20.76], [4.036, 2.416, 17.039], [3.88, 0.93, 18.838], [9.067, 1.352, 16.97], [7.331, 8.206, 22.574], [5.584, 2.632, 20.754], [7.336, 5.397, 22.517], [5.585, 4.103, 22.145], [2.153, 5.283, 18.509], [2.067, 1.532, 17.093], [10.838, 5.397, 22.521], [3.835, 5.398, 22.519], [3.836, 8.208, 22.572], [9.096, 0.1, 20.562], [2.087, 5.35, 20.562], [10.837, 0.146, 22.519], [0.532, 7.766, 17.198], [9.024, 3.855, 16.886], [9.085, 2.629, 20.759], [0.544, 4.075, 18.315], [8.51, -0.168, 11.899], [7.423, 7.571, 15.048], [2.084, 7.879, 20.761], [3.851, 6.528, 18.882], [3.844, 7.623, 16.656], [3.833, 6.768, 21.047], [7.332, 6.768, 21.048], [2.085, 9.353, 22.147], [9.111, 10.332, 14.626], [5.662, 3.715, 16.944], [8.244, 6.504, 13.3], [5.59, 0.105, 20.561], [10.837, 2.956, 22.569], [9.085, 9.352, 22.147], [7.333, 2.958, 22.57], [2.088, 2.629, 20.757], [2.087, 4.102, 22.146], [9.021, 10.456, 18.417], [3.837, 2.957, 22.571], [5.536, 6.444, 16.854], [5.574, 5.146, 18.388], [7.334, 1.519, 21.046], [10.932, 6.555, 18.946], [5.708, 1.21, 16.908], [9.088, 4.102, 22.146], [5.74, 10.437, 18.439], [3.638, 3.926, 18.368], [7.381, 2.676, 17.224], [10.836, 1.516, 21.045], [5.586, 5.353, 20.56], [2.063, 6.414, 16.818], [0.823, 3.03, 15.223], [6.227, 0.367, 13.938], [6.771, 1.261, 14.407], [7.604, 5.346, 15.13], [2.745, 9.425, 12.649], [7.732, 6.408, 14.548], [9.397, 9.534, 15.475], [9.183, 6.796, 17.128], [9.197, 9.474, 12.276], [7.333, 1.313, 18.894], [2.476, 8.932, 17.452], [10.488, 8.809, 15.54]]}, "run_times": ["melt and quench of 2 cells with the learned potential PET-MAD, 64 runs (156 atoms): 2,138 to 4,787 s each on 4 vCPUs (AMD EPYC, Intel Xeon).", "r²SCAN relaxation, 121 runs (156 atoms): 128 to 679 s each on 16 vCPUs (AMD EPYC, Intel Xeon).", "HSE06 single point, 3 runs (156 atoms): 426 to 552 s each on 16 vCPUs (AMD EPYC)."]}